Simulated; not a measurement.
{"formula": "CsNaPuF6", "space_group": "P-31c", "property": "Bader charges", "method": {"name": "r²SCAN+U (U = 1 eV on Pu), with Bader's analysis of the density", "program": "our DFT code", "known_error": "In our tests on over 100 crystals, our DFT code's and VASP's mean charges of an element differed by 0.01 e in the median, and by about 0.3 e at most, in perchlorates, where our DFT code's match a calculation with all the electrons."}, "notes": ["A Bader charge is not an oxidation state: in a salt it's usually smaller, and in an alloy it also counts how the atoms share the space.", "Our own script averages the atoms' charges, and gives any maximum of the density on a bond between two like atoms of a non-metal or metalloid to those atoms.", "The values leave out spin–orbit coupling.", "The remaining notes are on the crystal's structure and ground state.", "An order of f orbitals can distort a crystal far more here than it really does.", "With spin–orbit coupling a gap in r²SCAN+U is usually too narrow, so it needn't be nearer the real one than the gap without.", "r²SCAN+U can choose the wrong magnetic order, or give one to a crystal that really has none."], "caution": "The crystal's structure or ground state is in some doubt; see the notes after the results.", "values": {"mean_charges_e": {"Cs": 0.95, "Na": 0.91, "Pu": 2.72, "F": -0.76}, "mean_basin_volumes_Å3": {"Cs": 38.3, "Na": 8.3, "Pu": 16.8, "F": 18.8}}, "structure": {"cell": {"a": 6.068, "c": 12.557}, "sites": [["Cs", "2b", 0, 0, 0], ["Na", "2c", "1/3", "2/3", 0.25], ["Pu", "2d", "2/3", "1/3", 0.25], ["F", "12i", 0.0174, 0.3879, 0.6562]], "relaxed_in": "r²SCAN+U (U = 1 eV on Pu)", "starting_structure": "a calculated one from the Alexandria database"}, "ground_state": {"method": "r²SCAN+U", "program": "our DFT code", "energy_above_hull_meV_per_atom": 59, "magnetic_order": "ferromagnetic", "kind_of_order_is_decided_in_this_method": false}, "notes_on_the_results": {"notes": ["The basins leave out 12% of the cell, where the density is under 0.001 electrons per bohr³.", "The remaining notes are on the crystal's structure and ground state.", "The ground state's moments on plutonium are the spins alone, without the orbital moments that spin–orbit coupling brings. The real moments on plutonium, and their order, may be quite different, or they may vanish.", "The magnetic order is undecided, since the lowest states are too close to rank with confidence.", "An order of the f orbitals strains the crystal by up to 2.2% and shifts atoms by up to 0.08 Å, which is averaged out in the structure that is given."]}, "run_times": {"this_property": ["Our DFT code, r²SCAN+U single point with Bader charges (18 atoms, 108 k-points, spin-polarised): 30 s on 16 vCPUs (AMD EPYC)."]}}